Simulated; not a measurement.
{"formula": "B3N3Cl6", "space_group": "R3", "property": "electric field gradients and quadrupole couplings", "method": {"name": "r²SCAN+rVV10", "program": "dft", "known_error": "In our tests on 74 crystals, 83 quadrupole couplings of various elements lay typically 10% from the measured ones, and within 25% four times in five, though small ones can be far off."}, "notes": ["The gradients are for atoms at rest. Vzz is the tensor's principal value of largest size. A coupling is the size of eQVzz/h, for the isotope's tabulated quadrupole moment Q (Stone, IAEA, INDC(NDS)-0833, 2021). A site's number counts its element's sites in the structure's order.", "The remaining notes are on the crystal's structure and ground state.", "In a crystal of molecules, the gap in r²SCAN+rVV10 was typically 35 to 45% narrower than by G₀W₀ in our tests."], "values": {"sites": {"B": {"Vzz_1e21_V_per_m2": 2.14, "asymmetry": 0.48, "isotope": "11B", "quadrupole_coupling_size_MHz": 2.1, "highest_NQR_line_MHz": 1.09}, "N": {"Vzz_1e21_V_per_m2": 10.6, "asymmetry": 0.51, "isotope": "14N", "quadrupole_coupling_size_MHz": 5.25, "highest_NQR_line_MHz": 4.61}, "Cl1": {"Vzz_1e21_V_per_m2": 54.5, "asymmetry": 0.04, "Vzz_axis": "at right angles to c (towards a neighbouring N)", "isotope": "35Cl", "quadrupole_coupling_size_MHz": 108, "highest_NQR_line_MHz": 53.8}, "Cl2": {"Vzz_1e21_V_per_m2": 21.5, "asymmetry": 0.45, "Vzz_axis": "at right angles to c (towards a neighbouring B)", "isotope": "35Cl", "quadrupole_coupling_size_MHz": 42.4, "highest_NQR_line_MHz": 21.9}}}, "structure": {"cell": {"a": 8.767, "c": 9.835}, "sites": [["B", "9b", 0.0657, 0.8755, 0], ["N", "9b", 0.1821, 0.063, 0.9993], ["Cl", "9b", 0.0674, 0.263, 0.6651], ["Cl", "9b", 0.1423, 0.7266, 0.0046]], "relaxed_in": "r²SCAN+rVV10", "starting_structure": "a measured one from the Crystallography Open Database"}, "ground_state": {"method": "r²SCAN+rVV10", "program": "dft", "energy_above_hull_meV_per_atom": 309, "magnetic_order": "none"}, "notes_on_the_results": {"notes": ["By Löwdin's projections, Cl1's p orbital along the axis of Vzz holds 1.04 electrons, and the two across it 1.97 each on average; Cl2's p orbital along the axis of Vzz holds 1.47 electrons, and the two across it 1.88 each on average. These counts move charge from anions to cations, so they compare only between sites with like neighbours, and to about 0.03 electron. In our tests such counts followed large changes of a gradient, but not always those of about 10%.", "The remaining notes are on the crystal's structure and ground state.", "Its volume ends 6% smaller than in the measured structure from which it began. The calculation leaves out thermal and zero-point expansion."]}, "run_times": {"this_property": ["r²SCAN+rVV10 single point with electric field gradients (12 atoms, 196 k-points): 20 s on 4 vCPUs (Intel Xeon).", "r²SCAN+rVV10 single point (12 atoms, 196 k-points): 25 s on 4 vCPUs (Intel Xeon).", "Together these used 3.0 vCPU-minutes."]}}